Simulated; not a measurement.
{"formula": "CoTiO3", "space_group": "R-3", "property": "the electronic and static permittivities, Born charges and optical vibrations at Γ", "method": {"name": "the dielectric response, starting from the crystal as relaxed in HSE06+D3", "program": "our DFT code", "run_in": "HSE06+D3", "as_run": ["Our DFT code calculated the response to a field and the vibrations at Γ by perturbation theory in HSE06+D3, for the relaxed crystal, in its magnetic order. The force constants come from a coarser k-mesh than usual, on which soft polar vibrations come out too soft."], "by_quantity": ["birefringence: HSE06+D3, of the electrons alone, at long wavelengths; in size", "refractive index: HSE06+D3, of the electrons alone, at long wavelengths"], "in_general": "Perturbation theory gives the electronic permittivity and, except in most magnets, the Born charges. Where it can't take the ground state's functional, another stands in. Harmonic vibrations give the ions' part. Against measurements, r²SCAN's electronic permittivity was typically 5% off (HSE06's 2%), at worst 31% high or 66% low, and the top frequency 3%. Across 120 crystals, r²SCAN's static permittivity was typically 4% off below 20, and 21% above. Our DFT code gives the electrons' response and force constants. A repeat uses VASP. Our own scripts take slopes where runs give only forces or Berry phases, impose symmetry and sum rules, find the modes, and apply Gonze and Lee's formulas."}, "notes": ["Our DFT code calculated the response to a field and the vibrations at Γ by perturbation theory in HSE06+D3, for the relaxed crystal, in its magnetic order. The force constants come from a coarser k-mesh than usual, on which soft polar vibrations come out too soft."], "caution": "Some of these results are doubtful; see the notes after them.", "structure": {"cell": {"a": 5.027, "c": 13.757}, "sites": [["Co", "6c", 0, 0, 0.1436], ["Ti", "6c", 0, 0, 0.3547], ["O", "18f", 0.018, 0.3719, 0.9209]], "relaxed_in": "HSE06+D3", "starting_structure": "a measured one from the Crystallography Open Database"}, "values": {"electronic_permittivity": 5.17, "static_permittivity": 19.2, "refractive_index": 2.274, "birefringence": 0.17, "lowest_optical_vibration_at_Γ_in_cm⁻¹": 173, "highest_vibration_at_Γ_without_the_longitudinal_shift_in_cm⁻¹": 728, "highest_vibration_at_Γ_with_the_longitudinal_shift_in_cm⁻¹": 790}, "notes_on_the_results": {"notes": ["Electronic permittivity ε∞, with the ions held: 5.43 in the plane of a and b and 4.66 along c, with a mean of 5.17. Well below the gap and above the vibrations, the mean gives a refractive index of 2.274, and the birefringence is 0.170, with the lower index for a field along c.", "Born charges in e, as means over directions: Co +2.42 (principal values +2.28, +2.28 and +2.71), Ti +5.13 (principal values +3.75, +5.82 and +5.82), O −2.52 (principal values −3.68, −2.47 and −1.41).", "Static permittivity, with the ions free and the cell held: 21.1 in the plane of a and b and 15.5 along c, with a mean of 19.2. Of the 14.1 that the ions add to the mean, 5.72 comes from the vibration at 311 cm⁻¹ (kinetic energy 76% O, 12% Co and 12% Ti), 2.59 from that at 243 cm⁻¹ (52% Co and 45% O) and 2.15 from that at 436 cm⁻¹ (93% O). The lowest vibration that adds 0.1 or more is at 239 cm⁻¹ (48% Co, 39% Ti and 13% O), and adds 0.68. The polar vibrations' mean frequency, weighted by what each adds and taken over inverse squares, is 320 cm⁻¹.", "Optical vibrations at Γ, without the longitudinal shift, run from 173 to 728 cm⁻¹, and number 27. The lowest one's kinetic energy is 87% Co and 12% Ti, and the highest one's 99% O. With the field that a long polar wave brings, the highest frequency in any direction is 790 cm⁻¹, and that vibration's kinetic energy is 68% O and 29% Ti."], "on_the_method": {"caveats": ["D3's coefficients change steeply with this crystal's size, which may have given it a false cell, energy, modulus or magnetic order."]}}, "run_times": {"this_calculation": ["Our DFT code, HSE06+D3 DFPT Γ-point phonons with their ground state (20 atoms, 25 k-points, spin-polarised): 72 min on 32 vCPUs (Intel Xeon).", "Our DFT code, HSE06 single point (20 atoms, 49 k-points, spin-polarised): 8.2 min on 16 vCPUs (Intel Xeon).", "Our DFT code, HSE06 DFPT permittivity and Born charges with their ground state (20 atoms, 49 k-points, spin-polarised): 22 min on 32 vCPUs (Intel Xeon).", "Together these used 52 vCPU-hours."]}}